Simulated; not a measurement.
{"formula": "Na3Tl3PbCl8", "space_group": "R-3m", "property": "relaxed structure and formation energy", "method": {"name": "r²SCAN+rVV10", "program": "dft"}, "notes": ["A learned potential took the relaxation's first steps, and DFT finished it. No distortion of lower symmetry was looked for, except any that an order of spins or orbitals brings, so the crystal may be unstable against one.", "The values with spin–orbit coupling rest on a further run, with no atom moved. All the others leave it out. In our tests on four compounds of Pb, formation energies lay 0.12 eV per atom below measured enthalpies on average without the coupling, and 0.03 below with it.", "The hull is built from a list of measured and predicted phases of these elements, in the same method. Most of those were relaxed by a learned potential and then loosely by DFT, which in a few left the potential's cell as it was.", "Without spin–orbit coupling, which lowers free atoms of Tl, Pb, Bi and Po, the cohesive energy is too high.", "A label such as Cl1 counts that element's sites, in the structure's order.", "The formation energy is relative to bcc Na, hcp Tl, fcc Pb and Cl₂ molecules.", "Our list of phases has no other structure of this formula, so none was compared.", "Without spin–orbit coupling, the gap in r²SCAN+rVV10 of a halide of Tl or Pb is typically about 10% too narrow.", "With spin–orbit coupling a gap in r²SCAN+rVV10 is usually too narrow, so it needn't be nearer the real one than the gap without."], "structure": {"cell": {"a": 8.19, "c": 21.994}, "sites": [["Na", "9d", 0.5, 0, 0.5], ["Tl", "9e", 0.5, 0, 0], ["Pb", "3b", 0, 0, 0.5], ["Cl", "6c", 0, 0, 0.2365], ["Cl", "18h", 0.1626, 0.8374, 0.0954]], "relaxed_in": "r²SCAN+rVV10", "before_relaxation": {"source": "a calculated one from the Alexandria database", "space_group": "R-3m", "cell": {"a": 8.447, "c": 22.284}, "sites": [["Na", "9d", 0.5, 0, 0.5], ["Tl", "9e", 0.5, 0, 0], ["Pb", "3b", 0, 0, 0.5], ["Cl", "6c", 0, 0, 0.2375], ["Cl", "18h", 0.1661, 0.8339, 0.0961]]}}, "values": {"formation_energy_eV_per_atom": -1.591, "energy_above_hull_meV_per_atom": 50, "cohesive_energy_eV_per_atom": 3.2, "band_gap_eV": 3.22, "gap_is_direct": false, "least_direct_gap_eV": 3.71, "density_g_per_cm3": 4.57, "volume_Å3_per_atom": 28.39, "magnetic_order": "none", "formation_energy_with_spin_orbit_eV_per_atom": -1.535, "band_gap_with_spin_orbit_eV": 3.07, "least_direct_gap_with_spin_orbit_eV": 3.53, "dimensions_of_bonding": 3, "is_polar": false, "nearest_neighbours_Å": {"Na–Cl": 2.81, "Pb–Cl": 2.88, "Tl–Cl": 3.18}, "neighbours": {"Na": "6 Cl (4 at 2.81 and 2 at 2.82 Å) [NaCl₆ octahedron, angles 87 to 93°]", "Tl": "6 Cl at 3.18 Å [TlCl₆ octahedron, angles 80 to 100°]", "Pb": "6 Cl at 2.88 Å [PbCl₆ octahedron, angles 87 to 93°]", "Cl1": "3 Na at 2.82 Å and 3 Tl at 3.18 Å", "Cl2": "2 Na at 2.81 Å, 1 Pb at 2.88 Å and 2 Tl at 3.18 Å"}, "lowest_mixture_of_other_formulas": [{"formula": "NaCl", "space_group": "Fm-3m", "share_of_atoms": 0.4, "formation_energy_eV_per_atom": -2.147, "structure_is_from": "the Materials Project"}, {"formula": "TlCl", "space_group": "Pm-3m", "share_of_atoms": 0.333, "formation_energy_eV_per_atom": -1.214, "structure_is_from": "the Materials Project"}, {"formula": "TlPb2Cl5", "space_group": "P2_1/c", "share_of_atoms": 0.267, "formation_energy_eV_per_atom": -1.416, "structure_is_from": "the Materials Project"}], "energy_above_that_mixture_meV_per_atom": 50}, "notes_on_the_results": {"notes": ["Through its 6 Cl, Na shares edges with 4 Na, 4 Tl and 2 Pb, and corners with 6 Tl. Through its 6 Cl, Tl shares edges with 4 Na, 4 Tl and 2 Pb, and corners with 6 Na. Through its 6 Cl, Pb shares edges with 6 Na and 6 Tl.", "No moments survive from a start with parallel spins.", "The band gap is indirect, from the zone-boundary point k = (0, 0, 1.5) to Γ. The least direct gap lies at Γ. Here k is in the reciprocal axes of the conventional cell."], "on_the_method": {"known_error": "On compounds with a large volume per atom in our tests, it missed measured formation enthalpies by 0.06 eV per atom and volumes by 1.7% on average. Its competing phases and elements may have used any of our builds. Put on one zero, their energies agreed within 0.13 meV per atom in nine of ten, but about one magnetic run in fifty ended in another state."}}, "run_times": {"relaxation_and_ground_state": ["The learned potential PET-MAD, first guess at the structure, which DFT may not use (15 atoms): 9 s on 4 vCPUs (AMD EPYC).", "r²SCAN+rVV10 single point, 2 runs (15 atoms): 8 s (16 k-points) and 14 s (25 k-points, spin-polarised) on 4 vCPUs (Intel Xeon).", "r²SCAN+rVV10 relaxation, 2 runs (15 atoms): 3 s (98 k-points, 2 steps) and 14 s (25 k-points, 6 steps) on 16 vCPUs.", "r²SCAN+rVV10 single point with band energies, 2 runs (15 atoms, 3×3×3 k-mesh): 4 s (bands at 35 k-points) and 12 s (bands at 31 k-points) on 16 vCPUs.", "r²SCAN+rVV10+SOC single point with band energies, 2 runs (15 atoms, 16 k-points): 10 s (bands at 9 k-points) and 18 s (with a search for the band edges over many further k-points) on 16 vCPUs (Intel Xeon).", "Together these used 18 vCPU-minutes."]}}